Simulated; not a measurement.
{"formula": "KCrZrS4", "space_group": "Pm", "property": "magnetocrystalline anisotropy and orbital moments", "method": {"name": "r²SCAN with spin–orbit coupling, in the projected form, by second variation", "program": "dft", "known_error": "On insulators with first-row d³ or high-spin d⁵ ions in our tests, it missed the measured anisotropy by up to 0.35 meV per magnetic atom. On eight of those in the DFT code, second variation missed by up to 0.13 meV, which was half of that crystal's measured value, and gave the wrong sign for one with a tiny anisotropy. r²SCAN has no unique form for spins that can tilt. On 60 random magnets with small cells, in the DFT code but with older PAW data and coarser k-meshes, the spin–orbit part in its multicollinear form, which we trust less, differed from the projected form's by a median of 21%, and had the other sign for 6. In the projected form, second variation came within 10% of self-consistent runs for 56 of the 58 of those that had both."}, "notes": ["The anisotropy is for 0 K, and includes the dipolar energy. We haven't tested the orbital moments against measurements.", "An element's sites are numbered as they come in the structure.", "The remaining notes are on the crystal's structure and ground state.", "r²SCAN can choose the wrong magnetic order, or give one to a crystal that really has none."], "caution": "The crystal's structure or ground state is in some doubt; see the notes after the results.", "values": {"anisotropy_constant_MJ_per_m3": 0.013, "anisotropy_energy_meV_per_magnetic_atom": 0.014, "easy_axis": "[103]", "hard_axis": "a", "direction_is_clear_of_the_known_error": false, "orbital_moments_μB": {"spins along [103]": {"Cr": -0.016}, "spins along b": {"Cr": -0.015}}}, "structure": {"cell": {"a": 6.143, "b": 3.663, "c": 7.861, "beta": 104.99}, "sites": [["K", "1a", 0, 0, 0], ["Cr", "1a", 0.1425, 0, 0.5073], ["Zr", "1b", 0.6427, 0.5, 0.5034], ["S", "1a", 0.53, 0, 0.693], ["S", "1a", 0.7576, 0, 0.3161], ["S", "1b", 0.0533, 0.5, 0.6857], ["S", "1b", 0.2319, 0.5, 0.3274]], "relaxed_in": "r²SCAN", "starting_structure": "a guess, made by putting other elements into another crystal's structure, and relaxing or resizing it with learned potentials"}, "ground_state": {"method": "r²SCAN", "program": "dft", "energy_above_hull_meV_per_atom": 0, "magnetic_order": "antiferromagnetic"}, "notes_on_the_results": {"notes": ["In the calculated order, spins are parallel out to 3.66 Å, and opposed in all of the Cr–Cr pairs at 6.14 Å and in all at 7.15 Å. The real crystal's pattern can be another.", "Spin–orbit coupling is added to the collinear state by second variation. In r²SCAN the spin moments within atomic spheres are Cr ±2.76, S3 ±0.04, S4 ±0.04 μB. Without spin–orbit coupling, and on a rough k-mesh, the gap is about 1.5 eV.", "The easiest direction comes out as [103]. Spins along b cost 0.0143 meV per magnetic atom more, and along a, the hardest, 0.0248. The barrier between the first two is K = 0.0134 MJ/m³, to within about 0.0001 from the k-points and their smearing. K is less than semilocal functionals usually miss by in an insulator, so which direction is easier isn't settled.", "In meV per magnetic atom, the energy along b less that along [103] is made of +0.041 from spin–orbit coupling in second variation and −0.026 from the dipolar fields between the atoms (without a sample's shape). Half the change in each element's spin–orbit energy is K +0.000, Cr +0.041, Zr −0.002, S +0.002. That splits what two elements cause together equally between them, and would add up to the first part if second order were exact.", "Orbital moments are means over a site's atoms, projected on orthogonalised (Löwdin) atomic orbitals, in second variation, and positive where parallel to the atom's spin.", "The dipolar part is summed over the spin density of the run without spin–orbit coupling. It leaves out each atom's field on itself, taking an atom to be all the points that lie nearest to it. With touching spheres as the atoms, it would be −0.025 meV per magnetic atom, in place of −0.026.", "In its projected form, r²SCAN sees the spin density only along the direction that is being tested, so a tilt of the spins away from that direction has no exchange field.", "The finest k-mesh has 240 points, with a smearing of 0.05 eV. The directions are compared by their free energies at that smearing. The PAW data and the cutoff, of 528 eV, are the defaults of the DFT code.", "The remaining notes are on the crystal's structure and ground state.", "Without a U, the gap in r²SCAN of a compound with moments on an open d shell can be several times too narrow."]}, "run_times": {"this_property": ["r²SCAN single point (14 atoms, 30 k-points, spin-polarised): 18 s on 4 vCPUs (Intel Xeon).", "NumPy and SciPy, dipolar sum over the spin density: 9 s on 4 vCPUs (Intel Xeon).", "r²SCAN single point with force-theorem magnetic anisotropy, continued from the converged state, 2 runs (14 atoms, 30 k-points, spin-polarised): 49 s and 2.5 min (240-point k-mesh for the non-self-consistent bands) on 4 vCPUs (Intel Xeon).", "Together these used 15 vCPU-minutes."]}}